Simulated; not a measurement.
{"material": "amorphous SiO₂/largely crystalline HfO₂ with an oxide layer of 75% C and 25% Dy", "family": "dipole layers between amorphous silica and largely crystalline hafnia", "design": {"dopant": "Dy", "codopant": "C", "share": 75}, "added_cations_1e14_per_cm2": {"C": 5.44, "Dy": 1.81}, "method": "Learned potentials made this structure. NEP89 quenched the two films, and PET-MAD relaxed them, and then, with every mass set to 25 u, melted the middle of the stack at 5000 K, held it at 3200 K for 4.5 ps, cooled it to 1400 K in 9 ps and then to 100 K, and relaxed it. r²SCAN in our DFT code at 500 eV (PAW, Γ point, dipole correction) then relaxed it for up to 12 steps, towards 0.12 eV/Å. Atoms tagged 0 stayed where the potentials put them, and those tagged 2 moved as one body. The undoped stacks' and crystalline oxides' values were calculated beforehand in our DFT code, with the same PAW files. A threshold shift is the vacuum step of a blank, which is the same stack with a layer of HfO₂, less this stack's. The learned potential is poor for open 4f shells, so it melted Y in place of Dy, and only the DFT relaxation tells the two apart. There Dy is trivalent, with its 4f electrons held in the core, so their levels are left out of the gap. In trials with C alone, no chain of bonds joined the silica to the hafnia in 12 of 16 cells. The shift of such a cell is that of two separate faces with the oxide between them, and not of a bonded gate stack. About half of the carbon was free CO₂.", "check_against_measurements": "This method missed its check: for six elements, differences between mean shifts were 0.32 V off, where 0.25 was allowed and predicting no change gives 0.44. That supports a large change's direction, and not its size. The other quantities are unchecked. No measured shift was compared for C. Measured with Dy alone, in other stacks: about −0.25 V from a 1 nm cap, of which an unknown share reached the interface (Van Elshocht et al., Journal of Vacuum Science and Technology B 27, 209, 2009).", "limits": "There is no silicon channel, gate metal or fixed charge, and the layer was put at the interface by hand. The potentials have no explicit long-range electrostatics. PET-MAD's energies favour large dipoles more than r²SCAN's do, so it probably exaggerates differences between layers. The slab's free faces can set its gap. The melt's height is fixed by an assumed volume for each oxide, which the added thickness mostly repeats.", "note": "This is one small glass. Its step scatters from glass to glass by 0.6 to 1.2 V, depending on the layer, so only the mean of many is a prediction. A state's shares are as our DFT code divides it among the atoms, and another division would give other shares.", "caution": "Some of these results are doubtful; see the notes after them.", "zero_of_the_shifts": "The blank only adds HfO₂ to HfO₂, which should shift nothing, yet its vacuum step lies 0.26 ± 0.05 V from that of the stack with no layer, for an unknown cause. So the zero of these shifts is unsure by about that much, and those from the blank were mostly more negative than the measured ones.", "r2SCAN": {"vacuum_step_hafnia_less_silica_eV": -1.803, "slab_gap_eV": 4.43, "highest_filled_state_shares": {"O": 0.96, "Si": 0.03, "Hf": 0.01, "C": 0.0, "Dy": 0.0}, "lowest_empty_state_shares": {"O": 0.4, "Si": 0.0, "Hf": 0.59, "C": 0.0, "Dy": 0.0}, "threshold_shift_V": -0.026, "largest_force_left_eV_per_angstrom": 1.504, "dopants": {"C": {"effective_coordination_number": 2.44, "oxygen_bond_angstrom": 1.224, "share_of_its_oxygens_on_Si": 0.0, "share_of_its_oxygens_on_Hf": 0.6}, "Dy": {"effective_coordination_number": 5.22, "oxygen_bond_angstrom": 2.247, "share_of_its_oxygens_on_Si": 0.1, "share_of_its_oxygens_on_Hf": 0.7}}, "Si_O_Si_bridges": 46, "oxygens_on_one_Si": 4, "O_O_bonds": 0}, "structure_from_the_learned_potentials": {"cell_angstrom": [10.5, 10.5, 30.0], "elements": "O O Si O O Si O O O O Si Si O Si O O Si Si Si O Si O O O Si Si O O O O Si Si O O O O Si O O O O O Si O Si Si O Si O O O O Si O O O O O O O O Si O Si Si Si O O Si O O O O O Hf O O O O O O Hf Hf Hf Hf O Hf Hf O O O O O O O Hf O Hf O O O O O O Hf O Hf Hf O O Hf O Hf O O O O O Hf Hf Hf O O Hf O O O Hf O O O Hf Hf O O Hf O O O O Hf Hf O O O C C C O O Dy O O O O C C O O O O O Dy O C O O", "tags": "10011100110111100111001010010100011010000001010000110001011001111111010121122121211112211111222221211221122211222122111111112222111221221211222211111111111111111111111", "positions_angstrom": [[0.48, 2.771, 11.169], [4.109, 6.675, 7.342], [1.584, 4.051, 7.866], [8.91, 9.475, 12.046], [7.014, 5.526, 11.0], [1.842, 2.963, 10.4], [2.352, 7.379, 5.589], [8.678, 5.124, 7.483], [2.186, 1.737, 9.443], [8.871, 3.524, 9.565], [1.629, 8.667, 6.31], [8.216, 5.518, 12.064], [0.7, 7.952, 12.517], [1.679, 8.666, 9.548], [6.685, 0.79, 11.704], [1.655, 8.47, 7.936], [7.398, 9.168, 8.399], [2.015, 7.14, 12.017], [8.057, 0.092, 11.18], [4.494, 10.038, 13.282], [3.836, 0.393, 6.168], [2.869, 3.189, 7.398], [3.19, 7.394, 13.12], [0.127, 3.354, 7.702], [3.657, 6.323, 14.261], [7.943, 5.652, 6.119], [7.91, 9.407, 5.299], [0.126, 8.735, 10.137], [6.96, 10.434, 7.479], [2.352, 7.513, 10.475], [5.672, 6.67, 7.762], [6.789, 10.482, 5.858], [5.194, 10.15, 5.618], [2.75, 9.854, 9.775], [9.93, 4.4, 15.424], [5.534, 3.272, 6.524], [9.901, 8.259, 11.563], [0.074, 8.82, 5.822], [6.182, 8.06, 8.458], [6.534, 6.389, 6.431], [7.602, 4.289, 5.246], [2.514, 9.981, 5.916], [3.943, 3.288, 6.168], [4.553, 1.173, 10.448], [9.007, 8.393, 6.025], [5.699, 2.052, 11.282], [3.984, 0.674, 7.773], [2.973, 6.073, 6.336], [8.116, 2.613, 7.149], [3.692, 1.853, 5.414], [2.966, 3.135, 11.548], [1.778, 4.287, 9.458], [9.042, 3.619, 7.997], [3.614, 4.779, 5.514], [7.008, 1.477, 5.213], [4.44, 5.19, 10.906], [8.846, 6.849, 5.472], [1.922, 5.513, 11.957], [8.992, 4.081, 12.008], [8.65, 8.45, 7.623], [5.913, 5.393, 8.73], [3.455, 0.738, 9.332], [8.968, 1.4, 11.021], [9.411, 2.94, 10.964], [3.307, 4.652, 11.921], [5.859, 4.767, 10.204], [9.102, 6.832, 11.635], [6.087, 3.155, 10.104], [7.038, 2.917, 5.983], [7.763, 9.761, 9.823], [1.665, 5.462, 7.088], [5.661, 3.056, 12.57], [0.523, 5.988, 24.78], [9.344, 6.021, 21.136], [2.706, 4.24, 20.64], [8.163, 7.729, 22.771], [5.442, 0.734, 22.966], [4.073, 2.43, 21.079], [8.207, 2.477, 24.726], [4.033, 9.454, 21.142], [0.517, 2.488, 24.785], [5.354, 9.454, 19.588], [2.634, 7.73, 20.651], [0.083, 6.042, 19.474], [5.918, 4.492, 14.085], [0.516, 9.49, 24.787], [6.915, 4.228, 24.353], [7.926, 7.751, 20.669], [9.294, 9.433, 21.095], [4.177, 4.26, 19.196], [4.014, 7.728, 19.151], [1.295, 7.669, 19.064], [8.163, 4.226, 22.768], [8.207, 9.474, 24.732], [5.442, 4.233, 22.963], [1.665, 7.739, 24.358], [0.192, 0.736, 22.969], [2.637, 0.728, 20.665], [2.913, 7.745, 22.771], [1.494, 9.514, 20.817], [9.351, 4.382, 19.125], [8.163, 0.725, 22.773], [5.442, 7.736, 22.965], [1.594, 2.495, 20.63], [5.345, 6.125, 19.469], [0.19, 7.738, 22.971], [4.327, 2.484, 23.252], [6.913, 7.729, 24.356], [3.377, 3.215, 16.511], [6.823, 5.899, 20.827], [1.663, 0.738, 24.361], [8.212, 5.973, 24.726], [9.578, 2.483, 23.255], [6.806, 2.689, 20.448], [5.766, 2.482, 24.78], [2.958, 9.49, 24.731], [4.056, 6.013, 21.104], [9.257, 2.502, 21.105], [8.068, 4.247, 20.665], [0.016, 9.354, 19.371], [7.954, 0.752, 20.611], [6.483, 0.605, 19.132], [3.807, 4.802, 13.468], [5.201, 2.261, 19.3], [2.914, 4.236, 22.767], [2.964, 5.988, 24.721], [2.961, 2.491, 24.729], [9.58, 5.982, 23.254], [5.166, 5.786, 17.288], [1.491, 4.545, 18.83], [6.511, 7.809, 19.144], [9.576, 9.485, 23.258], [6.912, 0.728, 24.358], [6.781, 9.487, 21.013], [5.77, 5.982, 24.777], [4.33, 5.985, 23.249], [9.282, 7.697, 19.156], [0.192, 4.233, 22.969], [1.525, 5.952, 20.939], [7.644, 9.271, 15.996], [1.668, 4.236, 24.356], [4.326, 9.486, 23.256], [5.765, 9.481, 24.784], [2.913, 0.742, 22.774], [0.619, 1.634, 17.006], [10.146, 5.236, 16.176], [0.789, 0.521, 17.533], [5.097, 9.292, 12.633], [5.71, 8.547, 11.986], [6.761, 4.811, 18.401], [0.038, 2.543, 19.113], [10.413, 6.06, 16.966], [8.568, 0.767, 15.258], [7.564, 5.442, 13.527], [5.214, 6.328, 14.615], [4.579, 2.814, 16.295], [8.111, 10.266, 15.621], [1.38, 0.519, 18.778], [0.318, 9.892, 17.228], [6.769, 4.656, 16.158], [3.989, 0.607, 19.186], [5.283, 2.367, 17.276], [2.957, 5.166, 17.27], [2.63, 6.198, 15.47], [6.271, 5.053, 17.222], [5.099, 2.885, 15.152], [9.319, 0.622, 19.188]]}, "structure_after_r2SCAN": {"cell_angstrom": [10.5, 10.5, 30.0], "elements": "O O Si O O Si O O O O Si Si O Si O O Si Si Si O Si O O O Si Si O O O O Si Si O O O O Si O O O O O Si O Si Si O Si O O O O Si O O O O O O O O Si O Si Si Si O O Si O O O O O Hf O O O O O O Hf Hf Hf Hf O Hf Hf O O O O O O O Hf O Hf O O O O O O Hf O Hf Hf O O Hf O Hf O O O O O Hf Hf Hf O O Hf O O O Hf O O O Hf Hf O O Hf O O O O Hf Hf O O O C C C O O Dy O O O O C C O O O O O Dy O C O O", "tags": "10011100110111100111001010010100011010000001010000110001011001111111010121122121211112211111222221211221122211222122111111112222111221221211222211111111111111111111111", "positions_angstrom": [[0.5, 2.722, 11.144], [4.109, 6.675, 7.342], [1.584, 4.051, 7.866], [8.993, 9.451, 12.036], [7.127, 5.512, 10.915], [1.868, 2.934, 10.395], [2.352, 7.379, 5.589], [8.678, 5.124, 7.483], [2.208, 1.704, 9.448], [8.884, 3.488, 9.566], [1.629, 8.667, 6.31], [8.271, 5.493, 12.034], [0.792, 7.912, 12.525], [1.738, 8.633, 9.545], [6.681, 0.685, 11.727], [1.655, 8.47, 7.936], [7.398, 9.168, 8.399], [2.116, 7.107, 12.032], [8.079, 0.042, 11.195], [5.494, 9.338, 14.509], [3.836, 0.393, 6.168], [2.869, 3.189, 7.398], [3.279, 7.319, 13.18], [0.127, 3.354, 7.702], [3.708, 6.222, 14.315], [7.943, 5.652, 6.119], [7.91, 9.407, 5.299], [0.196, 8.692, 10.155], [6.96, 10.434, 7.479], [2.424, 7.488, 10.489], [5.672, 6.67, 7.762], [6.789, 10.482, 5.858], [5.194, 10.15, 5.618], [2.796, 9.826, 9.784], [10.459, 5.164, 15.436], [5.534, 3.272, 6.524], [9.986, 8.225, 11.572], [0.074, 8.82, 5.822], [6.182, 8.06, 8.458], [6.534, 6.389, 6.431], [7.602, 4.289, 5.246], [2.514, 9.981, 5.916], [3.943, 3.288, 6.168], [4.585, 1.165, 10.427], [9.007, 8.393, 6.025], [5.738, 1.993, 11.288], [3.984, 0.674, 7.773], [2.973, 6.073, 6.336], [8.116, 2.613, 7.149], [3.692, 1.853, 5.414], [2.978, 3.096, 11.562], [1.801, 4.263, 9.465], [9.042, 3.619, 7.997], [3.614, 4.779, 5.514], [7.008, 1.477, 5.213], [4.539, 5.133, 10.984], [8.846, 6.849, 5.472], [2.019, 5.482, 11.993], [9.048, 4.06, 12.014], [8.65, 8.45, 7.623], [5.913, 5.393, 8.73], [3.48, 0.713, 9.328], [8.95, 1.381, 11.048], [9.43, 2.907, 10.96], [3.38, 4.586, 11.957], [5.923, 4.744, 10.197], [9.173, 6.81, 11.679], [6.149, 3.127, 10.145], [7.038, 2.917, 5.983], [7.784, 9.724, 9.836], [1.665, 5.462, 7.088], [5.686, 2.962, 12.613], [1.451, 5.991, 25.08], [10.283, 6.03, 21.453], [3.664, 4.264, 20.903], [9.091, 7.732, 23.071], [6.371, 0.737, 23.266], [5.024, 2.436, 21.37], [9.136, 2.481, 25.026], [4.984, 9.468, 21.431], [1.446, 2.491, 25.085], [6.297, 9.494, 19.845], [3.587, 7.735, 20.954], [1.011, 6.038, 19.8], [6.008, 4.4, 14.141], [1.444, 9.494, 25.086], [7.843, 4.232, 24.653], [8.848, 7.754, 20.945], [10.216, 9.44, 21.39], [5.151, 4.28, 19.5], [4.927, 7.754, 19.443], [2.249, 7.653, 19.357], [9.091, 4.23, 23.068], [9.135, 9.477, 25.032], [6.37, 4.237, 23.263], [2.593, 7.742, 24.657], [1.121, 0.739, 23.269], [3.578, 0.739, 20.968], [3.841, 7.748, 23.07], [2.43, 9.521, 21.128], [10.268, 4.398, 19.424], [9.091, 0.729, 23.073], [6.37, 7.74, 23.265], [2.547, 2.508, 20.89], [6.262, 6.154, 19.669], [1.118, 7.742, 23.27], [5.255, 2.488, 23.552], [7.842, 7.732, 24.656], [4.305, 3.616, 16.735], [7.78, 5.854, 20.974], [2.591, 0.742, 24.66], [9.14, 5.976, 25.026], [10.506, 2.486, 23.555], [7.744, 2.767, 20.667], [6.694, 2.485, 25.08], [3.887, 9.493, 25.031], [5.009, 6.034, 21.388], [10.205, 2.494, 21.398], [9.038, 4.242, 20.994], [0.969, 9.358, 19.682], [8.891, 0.78, 20.893], [7.413, 0.68, 19.459], [3.876, 4.713, 13.522], [6.099, 2.313, 19.561], [3.842, 4.24, 23.067], [3.892, 5.992, 25.021], [3.889, 2.495, 25.029], [10.508, 5.986, 23.554], [5.838, 6.023, 17.524], [2.439, 4.592, 19.111], [7.452, 7.845, 19.436], [10.504, 9.489, 23.558], [7.84, 0.732, 24.658], [7.71, 9.513, 21.278], [6.698, 5.986, 25.077], [5.259, 5.989, 23.549], [10.222, 7.705, 19.469], [1.12, 4.237, 23.269], [2.464, 5.954, 21.252], [6.698, 9.557, 17.369], [2.596, 4.239, 24.655], [5.254, 9.489, 23.556], [6.693, 9.485, 25.084], [3.841, 0.746, 23.074], [1.506, 1.609, 17.307], [10.902, 5.662, 16.372], [1.688, 0.496, 17.839], [5.954, 8.736, 13.626], [6.431, 8.148, 12.746], [7.578, 4.984, 18.317], [0.993, 2.559, 19.372], [11.304, 6.152, 17.362], [8.268, 0.663, 16.711], [7.538, 5.389, 13.461], [5.243, 6.194, 14.778], [5.336, 2.855, 16.519], [7.484, 10.38, 17.065], [2.314, 0.521, 19.073], [1.238, 9.856, 17.546], [7.118, 4.766, 16.124], [4.923, 0.65, 19.493], [5.942, 2.295, 17.505], [3.66, 5.516, 17.437], [2.749, 6.122, 15.592], [6.881, 5.22, 17.255], [5.77, 2.676, 15.332], [10.253, 0.626, 19.488]]}, "notes_on_the_results": {"known_limit": "Where our DFT code holds a lanthanide's 4f shell in the core, it uses pslibrary's PAW files with an added f projector. That projector was set by agreement with VASP, so a repeat in VASP isn't wholly independent. "}, "run_times": ["melt and quench of 2 cells with the learned potential PET-MAD, 64 runs (167 atoms): 2,157 to 5,094 s each on 4 vCPUs (AMD EPYC, Intel Xeon).", "r²SCAN relaxation in our DFT code, 122 runs (167 atoms): 182 to 1,385 s each on 16 vCPUs (AMD EPYC, Intel Xeon).", "HSE06 single point in our DFT code, 4 runs (167 atoms): 470 to 719 s each on 16 vCPUs (AMD EPYC).", "r²SCAN relaxation in our DFT code (167 atoms): 643 s on 16 vCPUs (AMD EPYC)."]}